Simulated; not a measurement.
{"material": "amorphous Al₆₄Sr₂₇Si₉ oxide", "nominal_atomic_percent": {"Al": 26.56, "O": 58.51, "Si": 3.73, "Sr": 11.2}, "how_its_cells_were_made": "The learned potential PET-MAD-S 1.6 cooled 6 melts of about 98 atoms (starting temperature 3200 to 4000 K) at 71 to 87 K/ps, with its pressure corrected to DFT's, to 45% of their starting temperature, and then to 300 K in a few ps. VASP, in r²SCAN+rVV10 without spin, then relaxed each glass's atoms and volume at 0 K. Springs kept the hot anions from pairing. So fast a quench leaves more disorder than a real glass has, and the composition may really crystallise or unmix.", "cell": "Number 3 of 6. One cell's values scatter about the glass's.", "atoms_in_the_cell": {"Al": 26, "O": 56, "Si": 3, "Sr": 11}, "structure": {"method": "A learned potential's quench, last relaxed in r²SCAN+rVV10 by our DFT code.", "cubic_cell_side_angstrom": 10.956, "positions_angstrom": {"Al": [[4.13, 1.24, 9.04], [4.51, 9.41, 5.73], [1.97, 9.59, 4.22], [0.35, 10.49, 1.68], [10.38, 7.9, 4.9], [5.96, 2.11, 0.38], [6.44, 8.98, 7.93], [9.44, 1.86, 0.76], [1.87, 5.06, 2.01], [0.71, 9.65, 7.07], [7.77, 3.36, 4.92], [2.66, 0.95, 6.22], [9.34, 8.01, 7.71], [2.32, 9.46, 9.97], [3.24, 7.99, 1.78], [4.26, 6.83, 10.05], [5.58, 6.04, 1.17], [8.42, 2.99, 7.32], [0.39, 3.97, 0.25], [5.56, 9.22, 3.05], [7.5, 0.62, 9.4], [3.62, 3.67, 10.95], [8.6, 9.52, 2.99], [10.2, 5.0, 3.58], [4.32, 7.08, 7.39], [9.69, 5.31, 9.52]], "O": [[7.64, 7.88, 7.24], [10.6, 1.11, 1.78], [6.73, 2.38, 3.94], [2.63, 4.45, 3.47], [1.14, 0.41, 6.92], [5.78, 10.03, 6.74], [10.53, 6.7, 3.65], [6.86, 5.14, 1.9], [4.73, 7.06, 2.28], [8.63, 0.71, 10.71], [1.01, 9.91, 0.16], [6.99, 3.72, 6.52], [8.59, 4.73, 4.21], [10.28, 7.15, 6.48], [7.29, 9.89, 9.1], [1.49, 8.9, 8.48], [2.01, 6.68, 1.49], [4.24, 5.3, 0.19], [5.98, 6.96, 10.69], [3.55, 6.05, 8.6], [7.11, 8.96, 2.27], [3.75, 2.94, 9.38], [8.28, 1.43, 8.09], [9.95, 9.67, 7.56], [3.93, 1.38, 7.29], [10.5, 2.65, 10.53], [9.02, 4.32, 8.27], [3.34, 8.18, 10.78], [8.64, 3.12, 1.69], [4.22, 9.61, 1.95], [4.43, 2.54, 1.04], [5.36, 6.05, 6.47], [1.44, 10.78, 3.07], [5.83, 1.13, 9.82], [8.87, 8.78, 4.59], [2.54, 8.22, 3.42], [8.34, 0.29, 3.51], [0.31, 3.89, 4.51], [0.05, 4.73, 1.91], [3.22, 10.54, 5.15], [2.39, 4.77, 6.06], [6.85, 3.52, 10.77], [9.49, 7.01, 9.12], [3.35, 10.83, 9.74], [5.17, 8.0, 8.62], [10.07, 9.31, 2.11], [5.38, 8.4, 4.57], [0.69, 9.13, 5.34], [9.0, 2.32, 5.73], [0.4, 5.23, 9.99], [8.78, 5.27, 0.08], [2.05, 3.79, 0.75], [5.75, 10.91, 3.79], [2.33, 2.27, 5.02], [3.42, 8.14, 6.37], [6.55, 1.01, 1.6]], "Si": [[1.9, 3.86, 4.82], [7.8, 4.27, 0.92], [6.87, 0.97, 3.18]], "Sr": [[10.7, 1.49, 4.17], [5.78, 9.47, 0.05], [3.65, 0.99, 2.72], [4.45, 3.81, 7.15], [7.3, 6.8, 4.97], [8.05, 10.82, 6.09], [1.23, 6.27, 7.86], [6.99, 5.84, 8.63], [3.75, 6.48, 4.47], [10.63, 7.25, 0.96], [10.7, 0.58, 9.22]]}}, "density": {"method": "The volume that VASP's r²SCAN+rVV10 gave after the learned potential's quench.", "known_error": "It was 4% from the measured density (root mean square) in 45 oxide glasses and dense films.", "g_per_cm3": 3.34}, "thermal_conductivity": {"method": "Calculated by the harmonic theory of Allen and Feldman, in r²SCAN+rVV10 without spin, by our plane-wave PAW DFT code. That relaxed the cell's atoms again at its volume, to 0.003 eV/Å, and found its force constants by perturbation theory, at 500 eV and Γ. They were interpolated to 4×4×4 wavevectors, with the long-ranged forces of the Born charges. A mode's diffusivity sums its couplings to the others by the heat flux, and we gave that sum's delta function a Gaussian's standard deviation of 1.3 meV, which is four spacings of the lower half of the modes. The modes have Bose–Einstein statistics, and the structure is frozen at every temperature. Anharmonicity, the long free paths of sound waves, any electrons' heat and a film's interfaces are left out.", "known_error": "It usually reads low, and it failed its check on films. For about 55 bulk oxide glasses at room temperature, it gave a median 0.8 of the measured value, and 0.65 to 1.1 for eight in ten. About a quarter of those were measured as diffusivities, which we multiplied by our own heat capacities. For 19 oxide and nitride films the median was 0.8 too, but that range was 0.5 to 1.6, and it predicted the changes between one laboratory's films no better than assuming none. In–Zn and In–Ga–Zn oxides read 0.45 to 0.75, and no oxide of Hf or Zr could be checked. Other temperatures are nearly unchecked, and the cold values can be much lower still, as Si₃N₄'s was at 100 K.", "at_300_k_w_per_m_k": 0.869, "along_x_y_and_z_at_300_k_w_per_m_k": [0.834, 0.861, 0.912], "by_temperature_w_per_m_k": {"100 K": 0.415, "150 K": 0.59, "200 K": 0.715, "250 K": 0.804, "300 K": 0.869, "400 K": 0.953, "500 K": 1.0, "600 K": 1.03}}, "dielectric_response": {"method": "Perturbation theory in r²SCAN+rVV10 by our DFT code, on a shifted 2×2×2 mesh, with the ions' part from the harmonic modes at Γ. One soft mode can dominate that part in a cell.", "known_error": "These weren't themselves checked against measurements. In 356 oxide cells both constants were a median 2% above those of a method in VASP, whose static constant erred by about 25% against measured oxides. That one was 1.6 to 1.8 times too high for five of nine films with much La or Zr, and only 0.4 to 0.6 of the four highest measured constants, those of Nb₂O₅, SrTa₂O₆, LaLuO₃ and a bismuth borate.", "electronic_dielectric_constant": 2.7, "static_dielectric_constant": 9.02, "mean_born_charges_e": {"Al": 2.54, "O": -1.82, "Si": 3.0, "Sr": 2.43}}, "run_times": ["r²SCAN+rVV10 relaxation, perturbation theory with a field and Allen–Feldman sums in our DFT code (96 atoms): 498 s on 16 vCPUs (AMD EPYC)."]}